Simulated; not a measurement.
{"reaction": "WO(NMe2)4 → W(O)H(NMe2)3 + MeN=CH2", "what": "β-Hydride elimination from NMe2 in tetrakis(dimethylamido)oxotungsten, in the gas", "ligands": {"NMe2": "dimethylamido"}, "about": "Each species is calculated as one uncharged molecule in vacuum, in its lowest form found, whatever its form in a real solid, liquid or vapour. Molecules are chosen to fill series, and some have never been made.", "series": ["β-Hydride elimination from X in W(O)X4, in the gas"], "method": {"program": "The DFT code, in Gaussian basis sets, with all electrons and scalar relativity (X2C).", "structures": "Shapes, conformers and spins were searched with the learned potential OrbMol-v2. The lowest few of each spin were then relaxed in PBE0-D3(BJ), which also gave the harmonic vibrations. That used x2c-TZVPPall on C and H, and the energies' basis on other atoms.", "energies": "Single points on those structures, each with a search for lower electronic states, in x2c-TZVPPall (quadruple zeta from K on) with added diffuse functions, and with no counterpoise correction. Open shells are unrestricted, and so is a singlet where that lowers it. Each species has the spin that is lowest in ωB97M-V, which is the main method. ωB97M(2) is a double hybrid.", "CCSD(T)": "On restricted Hartree–Fock orbitals, in x2c-TZVPPall, plus MP2's change on going to x2c-QZVPPall with added diffuse functions. Hf to Hg instead have cc-pwCVTZ-PP and cc-pwCVQZ-PP, with core potentials. The valence is correlated, with any shells just under it, and the rest is frozen. It isn't extrapolated to a complete basis.", "thermal_terms": "An ideal gas at 1 bar, of rigid rotors with PBE0-D3(BJ)'s unscaled harmonic vibrations. The entropy of modes under about 100 cm⁻¹ is damped by Grimme's formula. Only one conformer counts, so entropies and free energies of floppy molecules are rough. All the methods share these terms, and the spin–orbit shift.", "charges_and_bond_orders": "Intrinsic charges and spin populations come from the DFT code's own form of intrinsic atomic orbitals, and bond orders are Wiberg–Mayer indices in similar orbitals.", "spin_orbit_coupling": "Its shift is that of self-consistent two-component PBE0, in a triple-zeta basis with spin–orbit core potentials on heavy atoms. A light degenerate radical has its first-order lowering instead, and a free F, Cl or Br atom has its hydride's shift plus that lowering (an atom's from the DFT code's built-in PBE atom)."}, "check_against_measurements": "This kind of step is unchecked, as the check had no such case. On 16 measured enthalpies of reductive elimination (of H2, CH4, SiH4 or a halogen, mostly from groups 13 and 14), ωB97M-V is off by a mean of 11 kJ/mol (3.7%), and passes the marks that were set beforehand.", "check_of_the_search": "Of 139 random reactions that were searched again, with 2.5 times the effort and other random starts, 0 of 263 species and 2 of 32 saddles came out over 4 kJ/mol lower. The largest fall in a barrier was 41 kJ/mol (13%). The reaction enthalpies moved by a mean of 0.1 kJ/mol (0.04%). That leaves out 1 whose repeat hadn't ended.", "products_less_reactants": {"enthalpy_at_298_K_kJ_per_mol": {"ωB97M-V": 108.0, "PBE0-D3(BJ)": 123.8, "r²SCAN-D4": 128.7, "ωB97M(2)": 123.6, "CCSD(T)": 124.0}, "agreement": "The 5 values agree on its sign. They span 21 kJ/mol, or 19% of ωB97M-V's.", "its_parts_kJ_per_mol": {"ωB97M-V electronic energy": 122.5, "spin–orbit shift": -0.5, "PBE0-D3(BJ) zero-point energy": -15.5, "heating to 298 K": 1.5}, "PBE0-D3(BJ)_entropy_at_298_K_J_per_mol_K": 182, "ωB97M-V_Gibbs_energy_at_1_bar_kJ_per_mol": {"298 K": 54, "500 K": 17, "700 K": -19}, "D3(BJ)_dispersion's_part_of_PBE0's_value_kJ_per_mol": 27.1}, "barrier": {"path": "One step, in the reactant's spin, in which a hydrogen moves from the ligand's β carbon to the centre, through a four-membered ring. No other mechanism was searched, and one may be faster.", "search": "It's the lowest found in 40 tries with the learned potential OrbMol-v2, refined in PBE0-D3(BJ). Only the potential's own saddle, which lies close by, was followed downhill to both sides.", "check_against_measurements": "This reaction counts as unchecked, as the check had too few cases like it. A check on 9 measured activation energies (of β-hydride elimination from alkyls of B, Al and Ga, and of the decay of SiH4, Si2H6 and GeH4) missed its marks, as only 5 gave a saddle in PBE0. With ωB97M-V added for such saddles, 9 of the same cases give one, and ωB97M-V is off by a mean of 10 kJ/mol (6.3%), and most on Si2H6, whose saddle lies under its products. Its changes between like molecules are 83% off, and too few are clear for a verdict.", "from_the_separate_reactants_to_the_saddle_without_tunnelling": {"enthalpy_at_298_K_kJ_per_mol": {"ωB97M-V": 153.5, "PBE0-D3(BJ)": 169.0, "r²SCAN-D4": 159.9, "ωB97M(2)": 152.6, "CCSD(T)": 153.1}, "agreement": "The 5 values agree on its sign. They span 16 kJ/mol, or 11% of ωB97M-V's.", "its_parts_kJ_per_mol": {"ωB97M-V electronic energy": 165.0, "spin–orbit shift": 0.2, "PBE0-D3(BJ) zero-point energy": -8.8, "heating to 298 K": -3.0}, "PBE0-D3(BJ)_entropy_at_298_K_J_per_mol_K": -23, "ωB97M-V_Gibbs_energy_at_1_bar_kJ_per_mol": {"298 K": 160, "500 K": 164, "700 K": 167}, "D3(BJ)_dispersion's_part_of_PBE0's_value_kJ_per_mol": 3.2}, "saddle_in_PBE0-D3(BJ)": {"imaginary_wavenumber_cm⁻¹": 226, "breaking": [{"bond": "C–H", "length_Å": 1.805, "order": 0.2}, {"bond": "W–N", "length_Å": 2.424, "order": 0.28}], "forming": [{"bond": "W–H", "length_Å": 1.766, "order": 0.56}], "moving_hydrogen's_intrinsic_charge_e": -0.15, "centre's_intrinsic_charge_e": 1.55, "atoms_Å": "W 0.000 0.000 0.000; O -1.421 0.521 -0.831; C -1.221 -2.199 -1.659; N -0.252 -1.821 -0.650; C 0.601 -2.947 -0.338; H -1.909 -1.379 -1.846; H -1.783 -3.079 -1.326; H -0.720 -2.471 -2.598; H 1.216 -3.222 -1.205; H 1.257 -2.719 0.495; H -0.009 -3.820 -0.081; C 2.567 1.600 -0.715; N 1.548 0.642 -1.051; C 1.494 0.403 -2.477; H 2.389 2.568 -1.204; H 2.600 1.771 0.357; H 3.548 1.240 -1.052; H 1.234 1.317 -3.029; H 0.752 -0.355 -2.725; H 2.469 0.057 -2.844; C -0.476 3.191 -0.169; N 0.160 2.291 0.776; C -0.549 1.890 1.779; H -0.139 2.969 -1.180; H -0.171 4.213 0.072; H -1.569 3.125 -0.153; H -1.042 0.193 1.413; H -1.587 2.208 1.923; H -0.046 1.435 2.625; C 2.572 -0.820 1.532; N 1.139 -0.617 1.594; C 0.682 -0.997 2.905; H 2.841 -1.849 1.816; H 3.099 -0.157 2.234; H 2.956 -0.639 0.531; H 1.201 -0.435 3.697; H -0.392 -0.839 3.009; H 0.878 -2.061 3.104"}}, "rates": {"method": "Transition-state theory for this one path, with no tunnelling or recrossing. It's capped where the step or its reverse would outrun the collisions of hard spheres 5 Å across. It's the forward rate alone, in the high-pressure limit, so a small molecule at a reactor's pressure can be far slower, and a surface far faster. The rates aren't checked against measurements, and an error of 10 kJ/mol changes one 8-fold at 300 °C. The methods share their entropies, whose error can be tenfold too, and isn't in the spread.", "200 °C": {"log10_of_the_rate_per_s": {"ωB97M-V": -5.0, "PBE0-D3(BJ)": -6.7, "r²SCAN-D4": -5.7, "ωB97M(2)": -4.9, "CCSD(T)": -5.0}, "spread_across_methods_in_powers_of_ten": 1.8, "in_ωB97M-V": {"set_by": "the saddle", "ΔH_kJ_per_mol": 153, "log10_of_the_prefactor_of_exp(−ΔH/RT)_per_s": 11.8}}, "300 °C": {"log10_of_the_rate_per_s": {"ωB97M-V": -1.9, "PBE0-D3(BJ)": -3.4, "r²SCAN-D4": -2.5, "ωB97M(2)": -1.9, "CCSD(T)": -1.9}, "spread_across_methods_in_powers_of_ten": 1.5, "in_ωB97M-V": {"set_by": "the saddle", "ΔH_kJ_per_mol": 152, "log10_of_the_prefactor_of_exp(−ΔH/RT)_per_s": 11.9}}, "400 °C": {"log10_of_the_rate_per_s": {"ωB97M-V": 0.2, "PBE0-D3(BJ)": -1.0, "r²SCAN-D4": -0.3, "ωB97M(2)": 0.3, "CCSD(T)": 0.3}, "spread_across_methods_in_powers_of_ten": 1.3, "in_ωB97M-V": {"set_by": "the saddle", "ΔH_kJ_per_mol": 152, "log10_of_the_prefactor_of_exp(−ΔH/RT)_per_s": 12.0}}}, "species": [{"species": "WO(NMe2)4", "name": "tetrakis(dimethylamido)oxotungsten", "formula": "C8H24N4OW", "spin": "singlet", "starts_relaxed": {"by the learned potential": 32, "by DFT, until clearly higher": 1}, "in_PBE0-D3(BJ)": {"bonds_to_the_centre": [{"ligand": "O", "count": 1, "distances_Å": {"W–O": 1.709}, "bond_order": 1.76, "relaxed_force_constant_N_per_m": 793, "ligand's_intrinsic_charge_e": -0.61}, {"ligand": "NMe2", "count": 2, "distances_Å": {"W–N": 2.017}, "bond_order": 0.84, "relaxed_force_constant_N_per_m": 290, "ligand's_intrinsic_charge_e": -0.28}, {"ligand": "NMe2", "count": 2, "distances_Å": {"W–N": 1.969}, "bond_order": 0.9, "relaxed_force_constant_N_per_m": 302, "ligand's_intrinsic_charge_e": -0.25}], "angles_degrees": {"N–W–N": [89, 90, 91, 117, 178], "N–W–O": [88, 93, 115, 128]}, "centre's_charge_e": {"intrinsic": 1.7, "Bader": 2.76}, "dipole_moment_D": 3.13, "highest_filled_level_eV": -5.7, "orbital_gap_eV": 4.48, "zero_point_energy_kJ_per_mol": 871.3, "entropy_at_298_K_J_per_mol_K": 620, "strongest_harmonic_infrared_bands_[cm⁻¹,km/mol]": [[971, 210], [995, 408], [2976, 338], [2985, 159], [2994, 189]], "atoms_Å": "W 0.000 0.000 0.000; O -1.704 -0.126 -0.019; C -1.033 -2.803 -0.825; N 0.072 -1.886 -0.710; C 1.305 -2.531 -1.078; H -1.967 -2.300 -0.586; H -0.915 -3.666 -0.151; H -1.097 -3.211 -1.844; H 1.253 -2.942 -2.096; H 2.144 -1.840 -1.028; H 1.531 -3.374 -0.407; C 2.594 0.793 -1.318; N 1.181 0.560 -1.472; C 0.743 0.588 -2.842; H 2.893 1.770 -1.722; H 2.883 0.767 -0.265; H 3.183 0.031 -1.848; H 0.942 1.562 -3.306; H -0.329 0.397 -2.909; H 1.259 -0.178 -3.438; C 0.803 3.030 0.302; N -0.032 1.912 0.639; C -0.969 2.280 1.677; H 1.354 2.842 -0.615; H 1.528 3.272 1.097; H 0.194 3.932 0.154; H -1.665 1.467 1.878; H -1.551 3.160 1.373; H -0.458 2.538 2.615; C 1.528 0.288 2.617; N 0.870 -0.588 1.670; C 0.653 -1.885 2.276; H 2.468 -0.170 2.948; H 0.914 0.455 3.512; H 1.756 1.254 2.173; H -0.018 -1.811 3.142; H 0.215 -2.579 1.565; H 1.603 -2.300 2.635"}}, {"species": "W(O)H(NMe2)3", "name": "tris(dimethylamido)hydridooxotungsten", "formula": "C6H19N3OW", "spin": "singlet", "starts_relaxed": {"by the learned potential": 36, "by DFT, until clearly higher": 2}, "in_PBE0-D3(BJ)": {"bonds_to_the_centre": [{"ligand": "O", "count": 1, "distances_Å": {"W–O": 1.706}, "bond_order": 1.74, "relaxed_force_constant_N_per_m": 836, "ligand's_intrinsic_charge_e": -0.64}, {"ligand": "H", "count": 1, "distances_Å": {"W–H": 1.703}, "bond_order": 0.73, "relaxed_force_constant_N_per_m": 221, "ligand's_intrinsic_charge_e": -0.23}, {"ligand": "NMe2", "count": 3, "distances_Å": {"W–N": 1.955}, "bond_order": 0.91, "relaxed_force_constant_N_per_m": 354, "ligand's_intrinsic_charge_e": -0.25}], "angles_degrees": {"H–W–N": [72, 134], "H–W–O": [114], "N–W–N": [97, 140], "N–W–O": [104, 112]}, "centre's_charge_e": {"intrinsic": 1.57, "Bader": 2.61}, "dipole_moment_D": 3.28, "highest_filled_level_eV": -5.96, "orbital_gap_eV": 5.21, "zero_point_energy_kJ_per_mol": 676.6, "entropy_at_298_K_J_per_mol_K": 541, "strongest_harmonic_infrared_bands_[cm⁻¹,km/mol]": [[987, 317], [1001, 177], [2983, 342], [2989, 252], [3026, 166]], "atoms_Å": "W 0.000 0.000 0.000; O 0.366 -0.318 1.636; H -1.032 -1.144 -0.726; C 1.729 2.489 0.155; N 0.881 1.628 -0.628; C 0.704 2.058 -1.989; H 1.322 3.508 0.204; H 1.825 2.112 1.173; H 2.734 2.559 -0.281; H 0.244 3.054 -2.035; H 0.053 1.368 -2.531; H 1.662 2.099 -2.522; C -3.111 0.199 -0.366; N -1.830 0.712 0.038; C -1.981 1.836 0.943; H -2.993 -0.609 -1.082; H -3.713 0.991 -0.831; H -3.682 -0.181 0.494; H -1.016 2.230 1.266; H -2.536 1.547 1.845; H -2.524 2.655 0.453; C 2.511 -1.208 -0.651; N 1.106 -1.273 -1.007; C 0.821 -2.460 -1.768; H 3.136 -1.183 -1.554; H 2.809 -2.078 -0.051; H 2.741 -0.315 -0.069; H 1.023 -3.370 -1.187; H -0.220 -2.475 -2.080; H 1.453 -2.500 -2.666"}}, {"species": "MeN=CH2", "name": "N-methylmethanimine", "formula": "C2H5N", "smiles": "C=NC", "spin": "singlet"}], "run_times": ["search over shapes, conformers and spins, with the learned potential OrbMol-v2, 3 runs (8 to 38 atoms): 23 to 754 s each on 4 vCPUs (AMD EPYC).", "PBE0-D3(BJ) relaxations and vibrations, in the DFT code, 2 runs (30 to 38 atoms): 610 to 904 s each on 16 vCPUs (AMD EPYC).", "single points in four functionals, with PBE0's charges and bond orders, in the DFT code, 3 runs (30 to 38 atoms): 212 to 351 s each on 16 vCPUs (AMD EPYC).", "PBE0-D3(BJ) relaxations and vibrations, in the DFT code (8 atoms): 34 s on 4 vCPUs (AMD EPYC).", "single points in four functionals, with PBE0's charges and bond orders, in the DFT code (8 atoms): 23 s on 4 vCPUs (AMD EPYC).", "PBE0 single points without and with spin–orbit coupling, in the DFT code, 2 runs (38 atoms): 43 to 54 s each on 16 vCPUs (AMD EPYC).", "CCSD(T) in a triple-zeta basis, and MP2 in a quadruple-zeta one, in the DFT code, 3 runs (30 to 38 atoms): 74 to 165 s each on one H200.", "PBE0 single points without and with spin–orbit coupling, in the DFT code (30 atoms): 41 s on 8 vCPUs (AMD EPYC).", "PBE0 single points without and with spin–orbit coupling, in the DFT code (8 atoms): 4 s on 4 vCPUs (AMD EPYC).", "CCSD(T) in a triple-zeta basis, and MP2 in a quadruple-zeta one, in the DFT code (8 atoms): 6 s on 8 vCPUs (AMD EPYC).", "search for the saddle point, with the learned potential OrbMol-v2 (38 atoms): 1,513 s on 4 vCPUs (AMD EPYC).", "PBE0-D3(BJ) saddle search and vibrations, in the DFT code (38 atoms): 641 s on 16 vCPUs (Intel Xeon)."]}